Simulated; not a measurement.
{"material": "I4/mcm Zr₂Si(101) on P6₃/mmc Ti₂GaC(0001)", "family": "joints between two conductors", "design": {"substrate": "Ti2GaC", "film": "Zr2Si", "fit": 1}, "method": "One abrupt interface between two stoichiometric slabs in vacuum, at 0 K, with the film strained to the substrate. Indices are on the axes of each space group's standard setting. Each crystal was relaxed beforehand in r²SCAN+rVV10 in VASP. The learned potential PET-MAD ranked its faces and endings, and with D3 chose the arrangement, and but for magnetic metals and some other magnets set the film's thinning and inner displacements and each slab's far face, which DFT holds as they are. r²SCAN+rVV10 in our DFT code (PAW, 480 eV, dipole correction) relaxed up to 6 Å on each side of the interface, and the same atoms of each slab alone, for up to three pairs of endings. The values are those of the pair with the highest work of separation less the cost of its two cuts, which is the potential's less what the bare slabs gain in DFT.", "check_against_measurements": {"summary": "The works were compared with published values for 30 pairs. The 6 pairs of solid elements, whose values rest on estimated surface energies, were 0.27 J/m² off (root mean square), but the 24 of a metal on a carbide, nitride or boride, mostly measured as liquid drops and then raised by 28% (the median by which the solid metals' calculated surface energies exceed their liquids' measured surface tensions), were 1.3 J/m² too high on average, and their differences hardly beat predicting none (1.15 against 1.26 J/m²). The work functions of 41 faces, nearly all of elements, were 0.31 eV off, and 0.11 eV too low on average. Works between other compounds, and the distance, are unchecked. About a fifth of the library was added after this comparison: most of its magnets, ordered alloys and semimetals, every crystal of over 24 atoms, and those with Pr, Nd or a noble gas.", "properties": {"work of separation": {"bar": "missed, with an error in a change of 1.18 J/m², against a bar of 0.45 and 1.44 for predicting no change", "least_change_taken_as_resolved": "1.45 J/m²"}, "contact potential": {"bar": "missed, with an error in a change of 0.41 eV, against a bar of 0.30 and 0.82 for predicting no change", "least_change_taken_as_resolved": "0.45 eV"}}}, "warnings": ["Nothing tests how far the two crystals would react in time, or whether this interface could be grown. Other faces, endings or oxygen contents can give very different values."], "substrate": {"formula": "Ti2GaC", "space_group": "P6_3/mmc", "lattice_lengths_A": [3.064, 3.064, 13.316], "face": "(0001)", "cells_in_the_ending": 1, "outer_planes_before_relaxing": "Ti, C at 1.1 Å, Ti at 2.3 Å", "on_the_relaxed_bare_face": "each element's outermost atom lies at a depth of 0.0 Å for Ti, 1.1 Å for C and 4.5 Å for Ga", "bare_work_function_eV": 4.83}, "film": {"formula": "Zr2Si", "space_group": "I4/mcm", "lattice_lengths_A": [6.619, 6.619, 5.284], "face": "(101)", "cells_in_the_ending": 1, "outer_planes_before_relaxing": "Zr, Si at 0.4 Å, Zr at 0.8 Å, Zr at 2.1 Å", "on_the_relaxed_bare_face": "each element's outermost atom lies at a depth of 0.0 Å for Zr and 0.2 Å for Si", "note": "The lattice lengths are the unstrained crystal's, and the bare levels the strained film's.", "bare_work_function_eV": 3.32}, "fit": "2 cells of Zr₂Si(101) on 7 of Ti₂GaC(0001), with [11-1] along [1-100], in 56.9 Å² and 92 atoms; the film is strained by +2.9% and −1.3% in the plane and −0.2% along its normal", "values": {"work_of_separation_J_per_m2": 3.56, "shortest_distance_across_A": 2.59, "contact_potential_eV": -1.52}, "standard_errors": {}, "definitions": {"work_of_separation_J_per_m2": "The energy to part the interface into two relaxed slabs, with the film still strained.", "shortest_distance_across_A": "The shortest distance between an atom of the substrate and one of the film.", "contact_potential_eV": "The film's work function less the substrate's, on the bare faces that join."}, "search": ["the learned potential PET-MAD, with D3's dispersion, relaxed 32 placings of 2 pairs of endings, and has a work of separation of 3.91 J/m² for this one", "Ti₂GaC ends, before relaxing and in one cell of its face, in Ti, C at 1.1 Å, Ti at 2.3 Å", "Zr₂Si ends, before relaxing and in one cell of its face, in Zr, Si at 0.4 Å, Zr at 0.8 Å, Zr at 2.1 Å"], "other_endings": ["in the same DFT with Ti₂GaC ending in Ga, Ti at 2.2 Å, which ranks 0.29 J/m² behind: contact potential −1.24 eV and work of separation 3.26 J/m², with a bare work function of 4.56 eV for Ti₂GaC and Si–Ga nearest across (its joined cell's furthest atom, of Ga, moved 2.22 Å; less sure, for a rearranged joined cell)"], "bonding": "shortest distance across 2.59 Å (Zr–Ti, the film's atom first); contacts within 1.17 times their covalent radii and 0.7 Å of both atoms' shortest: Zr–Ti 19.3 per nm² at 2.59–3.36 Å, Si–Ti 10.5 per nm² at 2.60–2.93 Å", "structure": {"cell_A": [[0.0, 5.308, 0.0], [-10.725, -2.654, 0.0], [0.0, 0.0, 38.4]], "symbols": "Ga Ti C Ti Ga Ti C Ti Ga Ti C Ti Ga Ti C Ti Ga Ti C Ti Ga Ti C Ti Ga Ti C Ti Ga Ti C Ti Ga Ti C Ti Ga Ti C Ti Ga Ti C Ti Ga Ti C Ti Ga Ti C Ti Ga Ti C Ti Zr Si Zr Zr Si Zr Zr Si Zr Zr Si Zr Zr Si Zr Zr Si Zr Zr Si Zr Zr Si Zr Zr Si Zr Zr Si Zr Zr Si Zr Zr Si Zr", "substrate_atoms": 56, "positions_from_the_learned_potential_A": [[-9.19, 1.77, 7.25], [-7.66, 0.88, 9.38], [-9.2, -0.0, 10.53], [-9.2, 1.77, 11.67], [-7.66, 0.88, 13.83], [-9.2, 1.75, 15.98], [-9.19, -0.02, 17.1], [-7.68, 0.85, 18.25], [-6.13, 1.77, 7.25], [-4.6, 0.88, 9.38], [-6.13, -0.0, 10.53], [-6.13, 1.77, 11.67], [-4.6, 0.88, 13.83], [-6.11, 1.76, 15.99], [-6.14, -0.03, 17.1], [-4.65, 0.84, 18.25], [-7.66, -0.89, 7.25], [-6.13, 3.54, 9.38], [-7.66, 2.65, 10.53], [-7.66, -0.88, 11.67], [-6.13, 3.54, 13.83], [-7.66, -0.9, 15.97], [-7.64, 2.62, 17.11], [-6.17, 3.54, 18.3], [-3.06, 1.77, 7.25], [-1.53, 0.88, 9.38], [-3.07, -0.0, 10.53], [-3.07, 1.77, 11.67], [-1.53, 0.88, 13.83], [-3.07, 1.79, 16.03], [-3.05, 0.04, 17.13], [-1.56, 0.94, 18.46], [-4.6, -0.89, 7.25], [-3.07, 3.54, 9.38], [-4.6, 2.65, 10.53], [-4.6, -0.88, 11.67], [-3.06, 3.54, 13.83], [-4.59, -0.9, 16.0], [-4.59, 2.67, 17.17], [-3.01, 3.63, 18.26], [-10.72, -0.89, 7.25], [-9.2, -1.77, 9.38], [-0.0, 5.31, 10.53], [-0.0, 1.77, 11.67], [-9.19, -1.77, 13.83], [-0.02, 1.77, 16.02], [-0.02, 0.02, 17.15], [-9.15, -1.83, 18.21], [-1.53, 4.42, 7.25], [-0.0, 3.54, 9.38], [-1.53, 2.65, 10.53], [-1.53, 4.42, 11.67], [0.0, 3.54, 13.83], [-1.52, 4.45, 16.02], [-1.52, 2.67, 17.17], [-10.68, 0.92, 18.29], [-2.71, 2.66, 31.15], [-8.8, 1.34, 30.92], [-0.62, 0.01, 30.45], [-10.71, -0.02, 29.25], [-2.46, 4.04, 28.83], [-8.64, 2.73, 28.47], [-0.63, 0.08, 27.18], [-1.43, 2.74, 26.79], [-9.29, 0.15, 26.42], [-8.62, 2.71, 25.09], [-0.39, 1.44, 24.73], [-1.2, 4.1, 24.35], [-9.26, 0.16, 23.04], [-10.1, 2.79, 22.73], [-1.88, 1.5, 22.31], [-1.19, 4.08, 21.02], [-9.07, 1.59, 20.45], [-9.92, -1.01, 20.53], [-8.07, -1.32, 31.15], [-3.43, 0.01, 30.92], [-5.98, 1.34, 30.45], [-5.34, 3.96, 29.25], [-7.83, 0.06, 28.83], [-3.28, 1.4, 28.47], [-5.99, 1.4, 27.18], [-6.79, -1.24, 26.79], [-3.93, 4.13, 26.42], [-3.26, 1.38, 25.13], [-5.77, 2.76, 24.72], [-6.58, 0.11, 24.33], [-3.9, 4.13, 23.06], [-4.76, 1.46, 22.81], [-7.21, 2.86, 22.23], [-6.46, 0.13, 20.96], [-3.55, 0.06, 20.48], [-4.42, 2.74, 20.51]], "relaxed_positions_A": [[-9.19, 1.77, 7.25], [-7.66, 0.88, 9.38], [-9.2, -0.0, 10.53], [-9.2, 1.77, 11.67], [-7.66, 0.88, 13.83], [-9.2, 1.75, 15.98], [-9.2, -0.02, 17.12], [-7.67, 0.85, 18.26], [-6.13, 1.77, 7.25], [-4.6, 0.88, 9.38], [-6.13, -0.0, 10.53], [-6.13, 1.77, 11.67], [-4.6, 0.88, 13.83], [-6.11, 1.76, 16.0], [-6.15, -0.03, 17.11], [-4.65, 0.81, 18.27], [-7.66, -0.89, 7.25], [-6.13, 3.54, 9.38], [-7.66, 2.65, 10.53], [-7.66, -0.88, 11.67], [-6.13, 3.54, 13.83], [-7.67, -0.9, 15.97], [-7.66, 2.62, 17.13], [-6.21, 3.53, 18.31], [-3.06, 1.77, 7.25], [-1.53, 0.88, 9.38], [-3.07, -0.0, 10.53], [-3.07, 1.77, 11.67], [-1.53, 0.88, 13.83], [-3.07, 1.78, 16.05], [-3.05, 0.02, 17.15], [-1.55, 0.93, 18.45], [-4.6, -0.89, 7.25], [-3.07, 3.54, 9.38], [-4.6, 2.65, 10.53], [-4.6, -0.88, 11.67], [-3.06, 3.54, 13.83], [-4.59, -0.91, 16.01], [-4.6, 2.66, 17.23], [-2.99, 3.63, 18.3], [-10.72, -0.89, 7.25], [-9.2, -1.77, 9.38], [-0.0, 5.31, 10.53], [-0.0, 1.77, 11.67], [-9.19, -1.77, 13.83], [-0.02, 1.77, 16.01], [-0.02, 0.01, 17.14], [-9.19, -1.84, 18.22], [-1.53, 4.42, 7.25], [-0.0, 3.54, 9.38], [-1.53, 2.65, 10.53], [-1.53, 4.42, 11.67], [0.0, 3.54, 13.83], [-1.53, 4.44, 16.02], [-1.52, 2.66, 17.18], [-10.68, 0.91, 18.31], [-2.69, 2.73, 31.18], [-8.78, 1.4, 30.95], [-0.6, 0.08, 30.48], [-10.69, 0.04, 29.28], [-2.44, 4.1, 28.86], [-8.62, 2.79, 28.49], [-0.61, 0.14, 27.21], [-1.41, 2.8, 26.81], [-9.27, 0.21, 26.44], [-8.59, 2.75, 25.12], [-0.37, 1.48, 24.75], [-1.19, 4.14, 24.38], [-9.24, 0.2, 23.08], [-10.09, 2.84, 22.77], [-1.84, 1.55, 22.33], [-1.14, 4.14, 21.04], [-9.05, 1.63, 20.42], [-9.88, -0.95, 20.56], [-8.05, -1.25, 31.18], [-3.42, 0.07, 30.95], [-5.96, 1.4, 30.48], [-5.33, 4.02, 29.28], [-7.81, 0.12, 28.86], [-3.26, 1.46, 28.49], [-5.98, 1.47, 27.21], [-6.77, -1.18, 26.81], [-3.91, 4.19, 26.44], [-3.23, 1.42, 25.15], [-5.74, 2.8, 24.74], [-6.55, 0.14, 24.36], [-3.87, 4.17, 23.06], [-4.72, 1.51, 22.81], [-7.18, 2.9, 22.24], [-6.42, 0.16, 20.97], [-3.48, 0.07, 20.46], [-4.46, 2.74, 20.47]], "largest_force_eV_per_A": 0.027}, "run_times": ["structure search with the learned potential PET-MAD and D3 (92 atoms): 141 s on 16 vCPUs (AMD EPYC).", "r²SCAN+rVV10 relaxation of a slab in our DFT code, 5 runs (36 to 92 atoms): 52 to 255 s each on 16 vCPUs (AMD EPYC).", "r²SCAN+rVV10 single point of a slab in our DFT code, 5 runs (36 to 92 atoms): 34 to 182 s each on 16 vCPUs (AMD EPYC, Intel Xeon)."]}